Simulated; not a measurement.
{"formula": "Y2Fe3Ge5", "space_group": "Ibam", "property": "electric field gradients and quadrupole couplings", "method": {"name": "r²SCAN", "program": "dft", "known_error": "In our tests on 74 crystals, none a known magnet or with a U, 83 quadrupole couplings lay typically 10% from the measured ones, but small ones can be far off, and in four salts with nearly degenerate d orbitals Fe's Mössbauer splittings were mostly 1.6 to 3 times too large."}, "notes": ["The gradients are for atoms at rest. Vzz is the tensor's principal value of largest size. A coupling is the size of eQVzz/h, for the isotope's tabulated quadrupole moment Q (Stone, IAEA, INDC(NDS)-0833, 2021). A site's number counts its element's sites in the structure's order.", "The remaining notes are on the crystal's structure and ground state.", "r²SCAN puts the magnetic metals Cr, Fe and Co too low in energy beside many of their compounds, so one that has been made can seem unstable, most of all where that element is among its competing phases.", "r²SCAN can give a metal moments that are too large, or that the real one lacks, and can choose the wrong order."], "caution": "Some of these results are doubtful; see the notes after them.", "values": {"sites": {"Y": {"Vzz_1e21_V_per_m2": 3.4, "asymmetry": 0.11}, "Fe1": {"Vzz_1e21_V_per_m2": -2.07, "asymmetry": 0.72}, "Fe2": {"Vzz_1e21_V_per_m2": -3.8, "asymmetry": 0.45}, "Ge1": {"Vzz_1e21_V_per_m2": -11.7, "asymmetry": 0.13, "Vzz_axis": "along b", "isotope": "73Ge", "quadrupole_coupling_size_MHz": 55.2, "highest_NQR_line_MHz": 9.19}, "Ge2": {"Vzz_1e21_V_per_m2": 10.2, "asymmetry": 0.09, "Vzz_axis": "at 70° to its shortest bond (to Fe)", "isotope": "73Ge", "quadrupole_coupling_size_MHz": 48.4, "highest_NQR_line_MHz": 8.06}, "Ge3": {"Vzz_1e21_V_per_m2": -12.6, "asymmetry": 0.33, "isotope": "73Ge", "quadrupole_coupling_size_MHz": 59.7, "highest_NQR_line_MHz": 9.86}}}, "structure": {"cell": {"a": 9.655, "b": 12.179, "c": 5.653}, "sites": [["Y", "8j", 0.2337, 0.3617, 0], ["Fe", "4a", 0, 0, 0.25], ["Fe", "8j", 0.0873, 0.6428, 0], ["Ge", "4b", 0.5, 0, 0.25], ["Ge", "8g", 0, 0.2149, 0.25], ["Ge", "8j", 0.1787, 0.0945, 0]], "relaxed_in": "r²SCAN", "starting_structure": "a calculated one from the Alexandria database"}, "ground_state": {"method": "r²SCAN", "program": "dft", "energy_above_hull_meV_per_atom": 63, "magnetic_order": "antiferromagnetic"}, "notes_on_the_results": {"notes": ["By Löwdin's projections, Ge1's p orbital along the axis of Vzz holds 1.13 electrons, and the two across it 0.95 each on average; Ge2's p orbital along the axis of Vzz holds 0.84 electrons, and the two across it 1.05 each on average; Ge3's p orbital along the axis of Vzz holds 1.16 electrons, and the two across it 0.93 each on average. These counts move charge from anions to cations, so they compare only between sites with like neighbours, and to about 0.03 electron. In our tests such counts followed large changes of a gradient, but not always those of about 10%.", "At Y, Fe1 and Fe2, a coarser mesh of k-points may change the gradient by up to a quarter, or by 0.04 × 10²¹ V/m² where it is small.", "The gradients are those of the magnetic state, whose order, uneven filling of the orbitals or slight distortion can give a site a gradient or an asymmetry that the structure's symmetry forbids. Where it makes a site's atoms differ, the largest is given. Vzz runs from −12.6 to −11.1 at Ge3, from +3.28 to +3.40 at Y and from −3.80 to −2.95 at Fe2. An NQR line leaves out the hyperfine field of that order, which would split it.", "The remaining notes are on the crystal's structure and ground state.", "In its magnetic order, a distortion strains the crystal by up to 0.7% and shifts atoms by up to 0.10 Å, which is averaged out in the structure that is given."]}, "run_times": {"this_property": ["r²SCAN single point with electric field gradients, 2 runs (40 atoms, spin-polarised): 11 min (96 k-points) and 15 min (180 k-points) on 16 vCPUs (Intel Xeon).", "r²SCAN single point (40 atoms, 150 k-points, spin-polarised): 8.0 min on 16 vCPUs (AMD EPYC).", "Together these used 9.2 vCPU-hours."]}}